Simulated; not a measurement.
{"formula": "Ag3In3SnS8", "space_group": "R-3m", "property": "elastic stiffness", "method": {"name": "r²SCAN, from the stresses under strains of about 1% with the atoms relaxed, at 0 K", "program": "dft", "known_error": "In our tests of r²SCAN on semiconductors and insulators without moments, the bulk modulus was typically 6% from the measured one (167 crystals), and the shear modulus 4%, mostly too high (57). The strained cells have tetrahedra with Blöchl's correction."}, "notes": ["The constants are the independent ones, in Voigt's notation, with x along a and y in the plane of a and b.", "The first three moduli are a polycrystal's, as Hill's means of Reuss's and Voigt's bounds, and they give the sound speeds and the Debye temperature. The hydrostatic bulk modulus is a single crystal's, in the limit of zero pressure. The minimum conductivity is Cahill's estimate of what vibrations alone would carry in the same solid fully disordered, at high temperature, and isn't the crystal's.", "An elastically stable crystal can still have unstable vibrations.", "The values leave out spin–orbit coupling.", "The remaining notes are on the crystal's structure and ground state.", "r²SCAN puts Cu's and Ag's filled d levels too high, so such a compound's gap is typically 0.6 to 1.1 eV too narrow, and can close."], "caution": "Some of these results are doubtful; see the notes after them.", "values": {"bulk_modulus_GPa": 65.5, "shear_modulus_GPa": 21.8, "young_modulus_GPa": 58.9, "poisson_ratio": 0.35, "elastically_stable": true, "elastic_constants_GPa": {"C11": 122, "C12": 48.1, "C13": 42.0, "C33": 90.0, "C44": 11.1, "C14": -2.2}, "density_g_per_cm3": 5.47, "hydrostatic_bulk_modulus_GPa": 64.7, "bulk_modulus_bounds_GPa": [64.7, 66.4], "shear_modulus_bounds_GPa": [18.5, 25.2], "universal_anisotropy_index": 1.9, "bulk_over_shear_modulus": 3.0, "young_moduli_along_x_y_z_GPa": [93.3, 93.3, 69.2], "linear_compressibilities_along_x_y_z_per_TPa": [4.09, 4.09, 7.3], "longitudinal_sound_speed_km_per_s": 4.16, "transverse_sound_speed_km_per_s": 2.0, "mean_sound_speed_km_per_s": 2.25, "debye_temperature_K": 242, "minimum_lattice_thermal_conductivity_W_per_m_K": 0.59}, "structure": {"cell": {"a": 7.538, "c": 19.303}, "sites": [["Ag", "9d", 0.5, 0, 0.5], ["In", "9e", 0.5, 0, 0], ["Sn", "3a", 0, 0, 0], ["S", "6c", 0, 0, 0.2581], ["S", "18h", 0.1612, 0.8388, 0.077]], "relaxed_in": "r²SCAN", "starting_structure": "a calculated one from the Alexandria database"}, "ground_state": {"method": "r²SCAN", "program": "dft", "energy_above_hull_meV_per_atom": 35, "magnetic_order": "none"}, "notes_on_the_results": {"notes": ["The crystal is so anisotropic that its polycrystal's shear modulus, and what follows from that, is only a rough guide."]}, "run_times": {"this_property": ["r²SCAN relaxation in a fixed cell for the elastic constants, 5 runs (15 atoms, 9×9×9 k-mesh): from 17 s (2 steps) to 41 s (4 steps) on 16 vCPUs (AMD EPYC), summing to 2.7 min.", "r²SCAN single point for the elastic constants (15 atoms, 9×9×9 k-mesh): 15 s on 16 vCPUs (AMD EPYC).", "Together these used 48 vCPU-minutes."]}}